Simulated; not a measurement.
{"formula": "LiUO2(BO3)", "space_group": "P2_1/c", "property": "spin–orbit splittings at the band edges", "method": {"name": "r²SCAN with spin–orbit coupling", "program": "dft", "known_error": "In our tests on 11 semiconductors with no atom heavier than tellurium, r²SCAN's split-off energies were typically 5% under the measured ones (in Carrier and Wei, arXiv:cond-mat/0403409), while its gaps are usually too narrow, and its spin splittings have had only one test against measurement (Sakano et al., arXiv:1205.3005)."}, "notes": ["The bands, and so the gap, were made self-consistent with spin–orbit coupling, with no atom moved.", "The crystal has an inversion, which with time reversal keeps every level twofold, so no band's spins are split.", "Coordinates of k are in the reciprocal axes of the conventional cell.", "The remaining notes are on the crystal's structure and ground state.", "Where empty 5f levels set the gap, that in r²SCAN can be far narrower than a hybrid functional's, and we haven't tested it against measurement.", "With spin–orbit coupling a gap in r²SCAN is usually too narrow, so it needn't be nearer the real one than the gap without."], "structure": {"cell": {"a": 5.778, "b": 10.586, "c": 6.848, "beta": 105.25}, "sites": [["Li", "4e", 0.0514, 0.2289, 0.125], ["U", "4e", 0.3997, 0.5655, 0.7285], ["B", "4e", 0.2794, 0.6476, 0.2001], ["O", "4e", 0.147, 0.7435, 0.67], ["O", "4e", 0.1617, 0.05, 0.1791], ["O", "4e", 0.3472, 0.5856, 0.0477], ["O", "4e", 0.3517, 0.1759, 0.7143], ["O", "4e", 0.3588, 0.5903, 0.3863]], "relaxed_in": "r²SCAN", "starting_structure": "a measured one from the Crystallography Open Database"}, "values": {"r²SCAN_gap_without_the_coupling_eV": 2.34, "r²SCAN_gap_with_the_coupling_eV": 2.14, "valence_top_at": "near k = (0, 0.01, 0)", "conduction_bottom_at": "near k = (0.5, 0.33, 0)", "valence_spin_splitting_meV": 0, "valence_spin_splitting_coefficient_α_eV_Å": 0, "conduction_spin_splitting_meV": 0, "conduction_spin_splitting_coefficient_α_eV_Å": 0}, "ground_state": {"method": "r²SCAN", "program": "dft", "energy_above_hull_meV_per_atom": 0, "magnetic_order": "none"}, "notes_on_the_results": {"notes": ["Without the coupling, neither edge is a threefold level that lies clear of the other bands, so no split-off energy is given."]}, "run_times": {"this_property": ["r²SCAN+SOC single point with band energies (32 atoms, 24 k-points, with a search for the band edges over many further k-points): 15 min on 16 vCPUs (AMD EPYC)."]}}